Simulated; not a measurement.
{"formula": "Ag3Au", "space_group": "Pm-3m", "property": "orbital make-up of the electronic states", "method": {"name": "r²SCAN, with Löwdin's projections of the states", "program": "our DFT code", "known_error": "In our tests on 61 crystals, our DFT code and VASP agreed within 0.05 eV on a centre and 1 point on a share nine times in ten, but another choice of orbitals often changes a share by 10 to 60% of itself, and typically moves a centre by 0.1 eV, or by 0.3 for an early metal's d and 0.7 for a metal's p."}, "notes": ["Our DFT code projects the states on free atoms' orbitals, made orthogonal by Löwdin's method, and our own script averages over energy, so counts and shares are approximate.", "A shell's centre is the mean energy of the middle 80% of its filled states, over all its element's atoms, and its marks are the means around their 10% and 90% points. Its count includes its share of the bonds, so a formally empty shell has one too.", "Energies are from the Fermi level, and states are counted down to −12 eV. A shell may have gaps between its marks, so its centre is a mean and needn't be a level. Weight in a distant band can pull a mark far out, and the centre too.", "Densities of states are of both spins, and are converged to about 5%, except beside narrow peaks and in dips. Those at the Fermi level are averaged over about 0.1 eV, so beside a steep edge they take in its tail.", "These states are calculated without spin–orbit coupling, which would split Au 5d."], "caution": "Some of these results are doubtful; see the notes after them.", "structure": {"cell": {"a": 4.107}, "sites": [["Ag", "3c", 0, 0.5, 0.5], ["Au", "1a", 0, 0, 0]], "relaxed_in": "r²SCAN", "starting_structure": "a calculated one from the Materials Project"}, "values": {"filled_shells": {"Ag 4d": {"electrons_per_atom": 9.9, "centre_eV": -4.71, "lower_mark_eV": -6.2, "upper_mark_eV": -3.2}, "Au 5d": {"electrons_per_atom": 9.8, "centre_eV": -4.33, "lower_mark_eV": -6.2, "upper_mark_eV": -2.9}}, "states_at_the_fermi_level_per_eV_per_atom": 0.25, "mean_states_per_eV_per_atom_in_ranges_from_the_fermi_level": {"−1.5 to 0 eV": 0.24, "−0.3 to 0 eV": 0.25, "0 to 0.3 eV": 0.25, "0 to 1.5 eV": 0.25}, "shares_at_the_fermi_level_percent": {"Ag 4d": 12, "Au 5d": 6, "the rest": 82}, "states_at_the_fermi_level_per_eV_per_atom_of_its_element": {"Ag 4d": 0.04, "Au 5d": 0.061}}, "ground_state": {"method": "r²SCAN", "program": "our DFT code", "energy_above_hull_meV_per_atom": 0, "magnetic_order": "none"}, "notes_on_the_results": {"notes": ["Within 1.5 eV of the Fermi level the density of states, per eV and atom and averaged over about 0.1 eV, is highest (0.26) at +0.40 eV. Within 1.5 eV of the Fermi level it is lowest (0.21) at −1.25 eV.", "The rest of the states lies in shells that aren't named, such as most elements' outer s, or in no orbital, as between the atoms. At the Fermi level it is so large that the named shells are a poor description. Most metals' empty p shells aren't projected on, so their neighbours' counts and shares take in part of that weight."]}, "run_times": {"this_property": ["Our DFT code, r²SCAN single point with density of states (4 atoms, 9×9×9 k-mesh, 16×16×16 k-mesh for the density of states): 11 s on 4 vCPUs (AMD EPYC)."]}}